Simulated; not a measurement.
{"material": "amorphous SiO₂/largely crystalline HfO₂ with an oxide layer of 75% Al and 25% Ac", "family": "dipole layers between amorphous silica and largely crystalline hafnia", "design": {"dopant": "Ac", "codopant": "Al", "share": 75}, "added_cations_1e14_per_cm2": {"Ac": 1.81, "Al": 5.44}, "method": "Learned potentials made this structure. NEP89 quenched the two films, and PET-MAD relaxed them, and then, with every mass set to 25 u, melted the middle of the stack at 5000 K, held it at 3200 K for 4.5 ps, cooled it to 1400 K in 9 ps and then to 100 K, and relaxed it. r²SCAN at 500 eV (PAW, Γ point, dipole correction) then relaxed it for up to 12 steps, towards 0.12 eV/Å. Atoms tagged 0 stayed where the potentials put them, and those tagged 2 moved as one body. The undoped stacks' and crystalline oxides' values were calculated beforehand in the DFT code, with the same PAW files. A threshold shift is the vacuum step of a blank, which is the same stack with a layer of HfO₂, less this stack's.", "check_against_measurements": "This method missed its check: for six elements, differences between mean shifts were 0.32 V off, where 0.25 was allowed and predicting no change gives 0.44. That supports a large change's direction, and not its size. The other quantities are unchecked. No measured shift was compared for Ac. Measured with Al alone, in other stacks: +40 mV for each 10¹⁴/cm² (Suarez-Segovia et al., IEEE Electron Device Letters), and +0.12 V for 0.56 nm of its oxide (Zheng et al., IEEE Transactions on Electron Devices, 2022).", "limits": "There is no silicon channel, gate metal or fixed charge, and the layer was put at the interface by hand. The potentials have no explicit long-range electrostatics. PET-MAD's energies favour large dipoles more than r²SCAN's do, so it probably exaggerates differences between layers. The slab's free faces can set its gap. The melt's height is fixed by an assumed volume for each oxide, which the added thickness mostly repeats.", "note": "This is one small glass. Its step scatters from glass to glass by 0.6 to 1.2 V, depending on the layer, so only the mean of many is a prediction. A state's shares are as the DFT code divides it among the atoms, and another division would give other shares.", "zero_of_the_shifts": "The blank only adds HfO₂ to HfO₂, which should shift nothing, yet its vacuum step lies 0.26 ± 0.05 V from that of the stack with no layer, for an unknown cause. So the zero of these shifts is unsure by about that much, and those from the blank were mostly more negative than the measured ones. This layer's mean shift is negative from the blank and positive from the stack with no layer, so the calculation doesn't show which way it moves a threshold.", "threshold_shift_of_all_cells_V": {"mean": -0.082, "standard_error": 0.082, "cells": 128, "mean_from_the_stack_with_no_layer": 0.183}, "r2SCAN": {"vacuum_step_hafnia_less_silica_eV": 0.225, "slab_gap_eV": 3.076, "highest_filled_state_shares": {"O": 0.94, "Si": 0.0, "Hf": 0.05, "Ac": 0.0, "Al": 0.0}, "lowest_empty_state_shares": {"O": 0.55, "Si": 0.44, "Hf": 0.0, "Ac": 0.0, "Al": 0.01}, "threshold_shift_V": -1.231, "largest_force_left_eV_per_angstrom": 0.058, "dopants": {"Ac": {"effective_coordination_number": 5.31, "oxygen_bond_angstrom": 2.504, "share_of_its_oxygens_on_Si": 0.6, "share_of_its_oxygens_on_Hf": 0.3}, "Al": {"effective_coordination_number": 4.18, "oxygen_bond_angstrom": 1.792, "share_of_its_oxygens_on_Si": 0.41, "share_of_its_oxygens_on_Hf": 0.55}}, "Si_O_Si_bridges": 41, "oxygens_on_one_Si": 13, "O_O_bonds": 0}, "structure_from_the_learned_potentials": {"cell_angstrom": [10.5, 10.5, 29.0], "elements": "O Si O Si O O O O O O Si O Si O O O O Si O Si O O O Si O O Si O O O O Si Si Si O O Si O Si O O O O O O O Si Si Si O Si O Si Si O Si O O O O Si O Si Si O O O O O O Si O O Hf O O Hf Hf Hf Hf O Hf O O Hf O Hf Hf Hf Hf O Hf O O O Hf O O Hf Hf O O O O O O O O O O O Hf Hf O O O O O Hf O Hf Hf O Hf Hf O O O Hf O O O O O O O Hf O O O O O O O Ac O O O Al O O O Al Ac O Al O O Al Al O O O Al", "tags": "01110011101001001010010001100110000011100011000111010000011110111111101121121222211212222111122112211222212212121121222121121112222112111112121111111111111111111111", "positions_angstrom": [[3.092, 1.121, 7.674], [7.723, 0.624, 14.214], [5.357, 6.286, 9.795], [5.698, 9.535, 12.569], [2.183, 6.984, 5.882], [3.866, 6.94, 7.923], [1.609, 2.014, 9.851], [10.175, 8.248, 9.929], [4.318, 3.062, 14.803], [9.058, 6.115, 8.591], [0.367, 9.601, 10.304], [5.565, 9.463, 7.515], [1.804, 0.98, 8.639], [10.328, 5.786, 10.66], [3.583, 2.873, 5.859], [0.832, 9.074, 6.521], [9.037, 1.567, 10.264], [8.568, 6.41, 7.081], [1.646, 9.995, 9.467], [7.041, 9.083, 8.077], [3.903, 4.361, 8.156], [9.001, 0.168, 15.107], [1.005, 6.893, 8.194], [4.42, 4.039, 6.642], [9.868, 6.897, 6.192], [5.866, 8.002, 11.937], [5.506, 1.577, 11.028], [9.535, 0.22, 5.513], [8.294, 2.97, 8.142], [1.68, 3.471, 15.819], [1.923, 8.735, 14.179], [8.001, 0.454, 6.045], [0.483, 0.132, 6.247], [3.167, 1.306, 6.068], [6.786, 10.088, 5.308], [8.024, 4.979, 6.458], [3.042, 5.061, 11.779], [7.724, 6.542, 11.006], [8.809, 5.36, 11.255], [7.524, 7.674, 7.323], [7.779, 2.079, 5.867], [0.487, 0.898, 7.694], [6.91, 8.596, 9.607], [9.002, 5.258, 12.827], [7.997, 10.326, 7.575], [5.934, 3.531, 6.849], [3.774, 6.914, 6.278], [8.005, 2.686, 9.706], [2.563, 2.018, 11.212], [2.318, 0.818, 12.238], [7.532, 3.424, 6.791], [2.09, 5.944, 12.764], [3.947, 5.738, 9.029], [5.308, 9.598, 5.918], [4.627, 8.132, 5.567], [0.841, 7.464, 6.67], [4.285, 0.281, 5.501], [6.497, 2.15, 9.867], [5.821, 0.006, 11.269], [8.292, 1.186, 12.784], [9.54, 1.342, 11.804], [4.343, 5.45, 5.814], [10.358, 6.702, 9.336], [6.386, 7.33, 10.529], [8.263, 4.024, 10.56], [9.426, 5.875, 15.429], [2.424, 3.521, 11.893], [2.887, 5.602, 10.237], [5.627, 2.317, 12.411], [1.712, 0.873, 5.436], [0.155, 6.508, 16.276], [4.0, 1.824, 10.471], [3.802, 3.092, 21.686], [6.887, 8.399, 18.058], [6.95, 3.175, 18.775], [9.002, 8.339, 23.64], [4.46, 6.989, 16.48], [10.299, 3.087, 23.269], [2.388, 8.34, 22.168], [5.051, 3.088, 23.27], [6.522, 10.088, 21.878], [1.652, 9.557, 16.392], [6.114, 4.807, 16.641], [9.051, 6.587, 21.683], [9.582, 10.183, 19.538], [9.002, 1.341, 23.64], [10.299, 6.587, 23.268], [10.3, 10.087, 23.269], [7.636, 1.338, 22.165], [3.183, 2.072, 16.264], [3.023, 8.359, 19.901], [3.771, 3.073, 19.648], [8.719, 2.031, 17.554], [9.051, 10.087, 21.683], [3.753, 8.341, 23.644], [6.655, 5.11, 18.523], [1.49, 6.127, 15.353], [3.752, 4.844, 23.644], [2.386, 4.841, 22.169], [3.669, 6.416, 19.564], [5.424, 6.99, 18.558], [0.943, 4.838, 23.691], [3.752, 1.341, 23.643], [9.002, 4.84, 23.641], [1.274, 6.59, 21.88], [0.41, 5.578, 17.648], [9.053, 3.088, 21.682], [6.196, 8.337, 23.688], [5.523, 9.832, 18.489], [6.524, 3.087, 21.88], [2.911, 0.372, 17.588], [5.05, 10.087, 23.27], [6.521, 1.235, 18.267], [0.02, 8.406, 19.603], [6.195, 1.338, 23.691], [6.318, 7.854, 16.213], [1.273, 3.088, 21.881], [1.274, 10.09, 21.88], [7.637, 4.838, 22.165], [7.818, 1.146, 20.015], [2.386, 1.339, 22.169], [9.348, 6.839, 19.588], [0.176, 10.464, 17.523], [7.636, 8.338, 22.165], [3.678, 10.301, 19.387], [3.215, 5.805, 17.617], [2.609, 1.376, 20.117], [3.802, 10.089, 21.685], [5.05, 6.587, 23.269], [6.523, 6.588, 21.878], [3.802, 6.591, 21.684], [5.036, 4.768, 19.687], [2.303, 0.611, 15.09], [0.944, 8.338, 23.692], [7.916, 8.299, 19.979], [10.348, 1.455, 19.793], [8.921, 2.79, 19.472], [2.497, 4.85, 20.092], [8.401, 4.884, 19.891], [0.944, 1.337, 23.693], [6.535, 4.22, 14.215], [6.195, 4.837, 23.691], [8.085, 10.087, 17.854], [5.035, 1.477, 19.606], [0.442, 4.159, 13.86], [0.19, 8.079, 16.509], [4.541, 4.955, 12.296], [5.196, 2.123, 16.975], [1.914, 4.641, 17.197], [0.031, 2.418, 12.361], [4.132, 6.695, 14.598], [6.911, 1.677, 15.113], [9.224, 0.546, 16.767], [7.332, 6.342, 14.436], [3.196, 8.401, 16.776], [5.14, 3.673, 13.315], [10.278, 10.322, 11.551], [4.311, 9.686, 13.309], [5.987, 3.167, 15.654], [2.709, 10.245, 13.578], [2.748, 3.223, 17.948], [8.088, 6.666, 18.029], [6.891, 9.776, 13.675], [2.47, 7.043, 14.152]]}, "structure_after_r2SCAN": {"cell_angstrom": [10.5, 10.5, 29.0], "elements": "O Si O Si O O O O O O Si O Si O O O O Si O Si O O O Si O O Si O O O O Si Si Si O O Si O Si O O O O O O O Si Si Si O Si O Si Si O Si O O O O Si O Si Si O O O O O O Si O O Hf O O Hf Hf Hf Hf O Hf O O Hf O Hf Hf Hf Hf O Hf O O O Hf O O Hf Hf O O O O O O O O O O O Hf Hf O O O O O Hf O Hf Hf O Hf Hf O O O Hf O O O O O O O Hf O O O O O O O Ac O O O Al O O O Al Ac O Al O O Al Al O O O Al", "tags": "01110011101001001010010001100110000011100011000111010000011110111111101121121222211212222111122112211222212212121121222121121112222112111112121111111111111111111111", "positions_angstrom": [[3.092, 1.121, 7.674], [7.804, 0.64, 14.175], [5.383, 6.278, 9.762], [5.782, 9.54, 12.507], [2.183, 6.984, 5.882], [3.866, 6.94, 7.923], [1.605, 2.029, 9.829], [10.223, 8.207, 9.969], [4.429, 3.074, 14.768], [9.058, 6.115, 8.591], [0.39, 9.578, 10.333], [5.565, 9.463, 7.515], [1.804, 0.98, 8.639], [10.358, 5.702, 10.612], [3.583, 2.873, 5.859], [0.832, 9.074, 6.521], [9.026, 1.549, 10.232], [8.568, 6.41, 7.081], [1.64, 9.995, 9.456], [7.041, 9.083, 8.077], [3.903, 4.361, 8.156], [9.149, 0.177, 14.961], [1.005, 6.893, 8.194], [4.42, 4.039, 6.642], [9.868, 6.897, 6.192], [5.924, 7.992, 11.91], [5.495, 1.537, 10.976], [9.535, 0.22, 5.513], [8.294, 2.97, 8.142], [1.791, 3.422, 15.805], [2.086, 8.67, 14.144], [8.001, 0.454, 6.045], [0.483, 0.132, 6.247], [3.167, 1.306, 6.068], [6.786, 10.088, 5.308], [8.024, 4.979, 6.458], [3.116, 5.02, 11.77], [7.763, 6.507, 11.0], [8.846, 5.31, 11.24], [7.524, 7.674, 7.323], [7.779, 2.079, 5.867], [0.487, 0.898, 7.694], [6.948, 8.567, 9.592], [9.092, 5.203, 12.794], [7.997, 10.326, 7.575], [5.934, 3.531, 6.849], [3.774, 6.914, 6.278], [7.99, 2.667, 9.7], [2.559, 1.987, 11.192], [2.33, 0.746, 12.174], [7.532, 3.424, 6.791], [2.214, 5.922, 12.774], [3.947, 5.738, 9.029], [5.308, 9.598, 5.918], [4.627, 8.132, 5.567], [0.841, 7.464, 6.67], [4.285, 0.281, 5.501], [6.472, 2.152, 9.823], [5.872, -0.027, 11.172], [8.296, 1.299, 12.755], [9.556, 1.36, 11.772], [4.343, 5.45, 5.814], [10.368, 6.678, 9.342], [6.429, 7.297, 10.519], [8.229, 4.003, 10.554], [9.659, 5.82, 15.381], [2.488, 3.489, 11.873], [2.903, 5.6, 10.24], [5.594, 2.23, 12.384], [1.712, 0.873, 5.436], [0.348, 6.486, 16.245], [3.985, 1.762, 10.419], [4.171, 3.088, 21.536], [7.18, 8.412, 17.949], [7.274, 3.19, 18.571], [9.371, 8.334, 23.49], [4.732, 6.982, 16.402], [10.668, 3.083, 23.118], [2.757, 8.336, 22.018], [5.42, 3.084, 23.12], [6.892, 10.084, 21.728], [1.891, 9.524, 16.319], [6.309, 4.891, 16.514], [9.42, 6.583, 21.532], [9.87, 10.17, 19.393], [9.371, 1.336, 23.49], [10.668, 6.583, 23.118], [10.669, 10.083, 23.119], [8.005, 1.334, 22.015], [3.312, 2.065, 16.234], [3.337, 8.358, 19.782], [4.116, 3.062, 19.48], [9.061, 2.058, 17.378], [9.42, 10.082, 21.533], [4.122, 8.337, 23.494], [6.965, 5.123, 18.394], [1.73, 6.042, 15.408], [4.122, 4.84, 23.494], [2.756, 4.837, 22.019], [3.978, 6.411, 19.445], [5.719, 7.006, 18.458], [1.312, 4.834, 23.54], [4.122, 1.337, 23.493], [9.372, 4.835, 23.491], [1.643, 6.586, 21.729], [0.62, 5.629, 17.671], [9.422, 3.084, 21.532], [6.565, 8.333, 23.538], [5.808, 9.842, 18.332], [6.893, 3.083, 21.73], [3.156, 0.348, 17.494], [5.419, 10.083, 23.119], [6.801, 1.257, 18.106], [0.328, 8.405, 19.445], [6.564, 1.333, 23.541], [6.564, 7.885, 16.112], [1.643, 3.084, 21.731], [1.643, 10.086, 21.73], [8.006, 4.834, 22.015], [8.137, 1.151, 19.836], [2.755, 1.335, 22.019], [9.698, 6.813, 19.419], [0.42, 10.457, 17.382], [8.005, 8.334, 22.015], [4.009, 10.29, 19.277], [3.478, 5.799, 17.522], [2.958, 1.381, 19.971], [4.171, 10.085, 21.535], [5.419, 6.583, 23.118], [6.892, 6.583, 21.728], [4.172, 6.587, 21.534], [5.359, 4.763, 19.542], [2.43, 0.593, 15.018], [1.314, 8.334, 23.542], [8.254, 8.315, 19.825], [10.654, 1.444, 19.634], [9.254, 2.786, 19.301], [2.835, 4.835, 19.967], [8.69, 4.886, 19.762], [1.314, 1.333, 23.542], [6.666, 4.134, 14.121], [6.564, 4.833, 23.54], [8.353, 10.1, 17.692], [5.387, 1.455, 19.512], [0.547, 4.124, 13.86], [0.4, 8.06, 16.416], [4.634, 4.892, 12.205], [5.321, 2.244, 16.996], [2.137, 4.683, 17.091], [0.118, 2.396, 12.262], [4.344, 6.645, 14.533], [7.011, 1.625, 15.188], [9.478, 0.543, 16.616], [7.484, 6.309, 14.379], [3.443, 8.369, 16.678], [5.237, 3.641, 13.264], [10.235, 10.31, 11.536], [4.399, 9.704, 13.241], [6.097, 3.205, 15.611], [2.792, 10.21, 13.523], [2.935, 3.258, 17.878], [8.379, 6.671, 17.887], [6.982, 9.811, 13.593], [2.663, 6.984, 14.166]]}, "run_times": ["melt and quench of 2 cells with the learned potential PET-MAD, 64 runs (164 atoms): 2,962 to 7,570 s each on 4 vCPUs (AMD EPYC).", "r²SCAN relaxation, 128 runs (164 atoms): 256 to 1,338 s each on 16 vCPUs (AMD EPYC, Intel Xeon).", "HSE06 single point, 4 runs (164 atoms): 573 to 1,251 s each on 16 vCPUs (AMD EPYC, Intel Xeon)."]}